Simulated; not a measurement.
{"formula": "RbBa2PuO6", "space_group": "P2_1/c", "property": "Bader charges", "method": {"name": "r²SCAN+U (U = 1 eV on Pu), with Bader's analysis of the density", "program": "our DFT code", "known_error": "In our tests on over 100 crystals, our DFT code's and VASP's mean charges of an element differed by 0.01 e in the median, and by about 0.3 e at most, in perchlorates, where our DFT code's match a calculation with all the electrons."}, "notes": ["A Bader charge is not an oxidation state: in a salt it's usually smaller, and in an alloy it also counts how the atoms share the space.", "Our own script averages the atoms' charges, and gives any maximum of the density on a bond between two like atoms of a non-metal or metalloid to those atoms.", "The values leave out spin–orbit coupling.", "The remaining notes are on the crystal's structure and ground state.", "With spin–orbit coupling a gap in r²SCAN+U is usually too narrow, so it needn't be nearer the real one than the gap without.", "r²SCAN+U can choose the wrong magnetic order, or give one to a crystal that really has none."], "caution": "The crystal's structure or ground state is in some doubt; see the notes after the results.", "values": {"mean_charges_e": {"Rb": 0.85, "Ba": 1.61, "Pu": 2.72, "O": -1.13}, "mean_basin_volumes_Å3": {"Rb": 24.0, "Ba": 25.5, "Pu": 13.0, "O": 16.2}}, "structure": {"cell": {"a": 6.255, "b": 6.625, "c": 10.82, "beta": 124.27}, "sites": [["Rb", "2a", 0, 0, 0], ["Ba", "4e", 0.2255, 0.0464, 0.7405], ["Pu", "2d", 0.5, 0, 0.5], ["O", "4e", 0.2018, 0.1612, 0.4637], ["O", "4e", 0.2577, 0.74, 0.91], ["O", "4e", 0.4159, 0.0789, 0.2981]], "relaxed_in": "r²SCAN+U (U = 1 eV on Pu)", "starting_structure": "a calculated one from the Alexandria database"}, "ground_state": {"method": "r²SCAN+U", "program": "our DFT code", "energy_above_hull_meV_per_atom": 0, "magnetic_order": "ferromagnetic", "kind_of_order_is_decided_in_this_method": false}, "notes_on_the_results": {"notes": ["The remaining notes are on the crystal's structure and ground state.", "The ground state's moments on plutonium are the spins alone, without the orbital moments that spin–orbit coupling brings. The real moments on plutonium, and their order, may be quite different, or they may vanish.", "The magnetic order is undecided, since the lowest states are too close to rank with confidence.", "The gap depends on the order: in r²SCAN+U and on the same k-points, another state, with opposed spins and no net moment, has a gap that is 0.06 eV wider."]}, "run_times": {"this_property": ["Our DFT code, r²SCAN+U single point with Bader charges (20 atoms, 96 k-points, spin-polarised): 61 s on 16 vCPUs (Intel Xeon)."]}}